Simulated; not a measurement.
{"formula": "AgAuSe4", "space_group": "P2_1/m", "property": "band gap", "method": {"name": "HSE06, without phonons or spin–orbit coupling, but for the values that name the coupling", "program": "dft", "known_error": "In our tests on 80 compounds of Cu or Ag, HSE06 missed the measured gap by 0.35 eV on average, and was usually too narrow."}, "notes": ["HSE06's band edges were sought on its k-mesh, at points where the ground state's bands lie at or near their edges, and where its own levels pointed to a narrower gap. So a place that symmetry doesn't fix is usually taken from those bands, and is only rough.", "The change that spin–orbit coupling makes to the gap is from HSE06 made self-consistent with it.", "Coordinates of k are in the reciprocal axes of the conventional cell.", "The remaining notes are on the crystal's structure and ground state.", "The ground state's two gaps alone don't show whether spin–orbit coupling has inverted the bands.", "r²SCAN+rVV10 puts Cu's and Ag's filled d levels too high, so such a compound's gap is typically 0.6 to 1.1 eV too narrow, and can close."], "structure": {"cell": {"a": 4.312, "b": 7.682, "c": 8.458, "beta": 93.61}, "sites": [["Ag", "2e", 0.4818, 0.25, 0.6525], ["Au", "2a", 0, 0, 0], ["Se", "2e", 0.3473, 0.25, 0.9485], ["Se", "2e", 0.403, 0.25, 0.3466], ["Se", "4f", 0.0609, 0.007, 0.2954]], "relaxed_in": "r²SCAN+rVV10", "starting_structure": "a calculated one, made by putting other elements into a structure from the Materials Project or the Crystallography Open Database and relaxing it with the learned potential PET-OMat"}, "values": {"band_gap_eV": 0.41, "gap_type": "indirect", "valence_top_at": "near k = (0.47, 0, −0.52)", "conduction_bottom_at": "Γ", "least_direct_gap_eV": 1.2, "least_direct_gap_at": "near k = (0, 0.06, 0)", "band_gap_with_spin_orbit_eV": 0.44, "least_direct_gap_with_spin_orbit_eV": 1.22}, "ground_state": {"method": "r²SCAN+rVV10", "program": "dft", "energy_above_hull_meV_per_atom": 0, "band_gap_eV": 0.0, "band_gap_with_spin_orbit_eV": 0.05, "magnetic_order": "none"}, "run_times": {"this_property": ["HSE06 single point with band energies (12 atoms, 64 k-points, bands at 3 k-points): 67 s on 16 vCPUs (AMD EPYC).", "HSE06 single point (12 atoms, 64 k-points): 4.2 min on 16 vCPUs (AMD EPYC).", "HSE06 single point with band energies, 2 runs (12 atoms, bands at 6 k-points): 19 s (20 k-points) and 30 s (45 k-points) on 16 vCPUs (AMD EPYC).", "HSE06 single point, 2 runs (12 atoms): 18 s (20 k-points) and 27 s (45 k-points) on 16 vCPUs (AMD EPYC).", "HSE06+SOC single point with band energies (12 atoms, 45 k-points, bands at 2 k-points): 2.9 min on 32 vCPUs (AMD EPYC).", "Together these used 3.4 vCPU-hours."]}}